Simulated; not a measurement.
{"formula": "LiHg2Br5", "space_group": "P1", "property": "Bader charges", "method": {"name": "r²SCAN+rVV10, with Bader's analysis of the density", "program": "our DFT code", "known_error": "In our tests on over 100 crystals, our DFT code's and VASP's mean charges of an element differed by 0.01 e in the median, and by about 0.3 e at most, in perchlorates, where our DFT code's match a calculation with all the electrons."}, "notes": ["Sites are numbered by element in the order of the structure's list, and are given only where an element's atoms differ by 0.05 e or more.", "A Bader charge is not an oxidation state: in a salt it's usually smaller, and in an alloy it also counts how the atoms share the space.", "Our own script averages the atoms' charges, and gives any maximum of the density on a bond between two like atoms of a non-metal or metalloid to those atoms.", "The values leave out spin–orbit coupling.", "The remaining notes are on the crystal's structure and ground state.", "The gap of a halide in r²SCAN+rVV10 is typically 25 to 35% too narrow, by our tests."], "caution": "The crystal's structure or ground state is in some doubt; see the notes after the results.", "values": {"mean_charges_e": {"Li": 0.91, "Hg": 0.7, "Br": -0.46}, "charges_of_unlike_sites_e": {"Br1": -0.38, "Br2": -0.45, "Br3": -0.45, "Br4": -0.37, "Br5": -0.65}, "mean_basin_volumes_Å3": {"Li": 4.0, "Hg": 25.4, "Br": 35.6}}, "structure": {"cell": {"a": 6.852, "b": 5.584, "c": 6.87, "alpha": 71.43, "beta": 82.86, "gamma": 69.11}, "sites": [["Li", "1a", 0, 0, 0], ["Hg", "1a", 0.5542, 0.5383, 1.0062], ["Hg", "1a", 0.9965, 0.5036, 0.4735], ["Br", "1a", 0.2317, 0.7646, 0.3548], ["Br", "1a", 0.352, 0.985, 0.7788], ["Br", "1a", 0.6208, 1.0626, 0.2229], ["Br", "1a", 0.7595, 0.2593, 0.6447], ["Br", "1a", 0.977, 0.5118, 0.0165]], "relaxed_in": "r²SCAN+rVV10", "starting_structure": "a calculated one from the Alexandria database"}, "ground_state": {"method": "r²SCAN+rVV10", "program": "our DFT code", "energy_above_hull_meV_per_atom": 53, "magnetic_order": "none"}, "notes_on_the_results": {"notes": ["The remaining notes are on the crystal's structure and ground state.", "The crystal's relaxation moved far from the starting structure."]}, "run_times": {"this_property": ["Our DFT code, r²SCAN+rVV10 single point with Bader charges (8 atoms, 168 k-points): 15 s on 16 vCPUs (Intel Xeon)."]}}